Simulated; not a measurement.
{"formula": "Mg2(SeO3)F2", "space_group": "Pnma", "property": "point defect", "of": {"defect": "S on F's site"}, "method": {"name": "DD-RSH-CAM supercell at one k-point, with the atoms held where r²SCAN left them after a search in PBEsol, and corrected for its size", "program": "VASP 6.6.1, with our DFT code for the band gap and the permittivities, and pydefect 0.10.1 for the correction", "known_error": "Four deep acceptors' levels were 0.4 to 1.2 eV deeper than measured."}, "notes": ["Charges from +3 to −1 were calculated, in a supercell of 128 atoms whose images lie 12.4 Å apart. There, at one mean-value k-point, away from Γ, VASP relaxed 16 defect structures with PBEsol, and then, with r²SCAN, the best at each charge that the defect held. A relaxation stops, often at its first step in the second functional, once it is predicted to gain under 4 meV more in the first or 8 meV in the second, and that gain is counted. One that runs out of steps may have up to 50 meV left. The size correction (after Kumagai and Oba) uses a static permittivity of 5.6 to 7.3 by axis.", "The remaining notes are on the crystal's structure and ground state.", "The gap in r²SCAN is typically 20 to 30% too narrow, by our tests."], "caution": "Some of these results are doubtful; see the notes after them.", "structure": {"cell": {"a": 7.156, "b": 10.107, "c": 5.193}, "sites": [["Mg", "8d", 0.0938, 0.0629, 0.2469], ["Se", "4c", 0.3193, 0.25, 0.8477], ["O", "4c", 0.163, 0.25, 0.1027], ["O", "8d", 0.0407, 0.621, 0.4273], ["F", "8d", 0.159, 0.5417, 0.9251]], "relaxed_in": "r²SCAN", "starting_structure": "a guess, made by putting other elements into another crystal's structure, and relaxing or resizing it with learned potentials"}, "values": {"host_band_gap_eV": 9.13, "stable_charges": [3, 2, 1, 0, -1], "further_charges_may_be_stable": true, "transition_levels": [{"charges": "+3/+2", "above_valence_band_eV": 2.05, "below_conduction_band_eV": 7.08}, {"charges": "+2/+1", "above_valence_band_eV": 2.67, "below_conduction_band_eV": 6.46}, {"charges": "+1/0", "above_valence_band_eV": 3.29, "below_conduction_band_eV": 5.84}, {"charges": "0/-1", "above_valence_band_eV": 4.79, "below_conduction_band_eV": 4.34}]}, "ground_state": {"method": "r²SCAN", "program": "our DFT code", "energy_above_hull_meV_per_atom": 0, "magnetic_order": "none"}, "notes_on_the_results": {"notes": ["VASP then ran DD-RSH-CAM on six of the defect's structures and on the perfect cell, with the atoms held. Those are the states that were stable in r²SCAN or might become so, and the hybrid hasn't tested any other charge. The valence-band top is the perfect cell's highest level, moved by r²SCAN's step from its k-point to the true top, and the gap of 9.1 eV is DD-RSH-CAM's by our DFT code. DD-RSH-CAM's share of exact exchange falls from 100% at short range to 37% at long range, which is the inverse of the crystal's electronic permittivity, and is half way between at 0.3 Å.", "As the Fermi level rises through the gap, the defect's charge goes from +3 to +2, then +1, then 0, then −1. (+3/+2) lies 2.05 eV above the valence-band top and 7.08 eV below the conduction-band bottom. (+2/+1) lies 2.67 eV above the valence-band top and 6.46 eV below the conduction-band bottom. (+1/0) lies 3.29 eV above the valence-band top and 5.84 eV below the conduction-band bottom. (0/−1) lies 4.79 eV above the valence-band top and 4.34 eV below the conduction-band bottom.", "Counting from the valence-band top, the study from r²SCAN's energies, in HSE06's gap of 6.8 eV, has (+3/+2) at 0.88 eV; (+2/+1) at 1.37 eV; (+1/0) unsettled at 1.66 eV; (0/−1) at 3.74 eV. That puts (+3/+2) 5.93 eV, (+2/+1) 5.44 eV and (0/−1) 3.06 eV below HSE06's conduction-band bottom. That study's energy at a charge of 0 isn't plain r²SCAN's, whose self-interaction tends to spread a carrier. The trapped hole's energy is taken from its orbital, as calculated in the same structure without that carrier.", "At a charge of −1, it has 3 Mg at 2.26 to 2.33 Å and 1 Se at 2.71 Å, where F had 3 Mg at 2.02 Å, and lies 0.5 Å off the site. At a charge of 0, with one unpaired electron and 69% of the atoms' spin on one S, it has 3 Mg at 2.31 to 2.39 Å and 1 Se at 2.70 Å, where F had 3 Mg at 2.02 Å, and lies 0.5 Å off the site. At a charge of +1, it has 1 O at 1.72 Å, where F had 3 Mg at 2.02 Å (of which 3 Mg are now 2.36 to 3.32 Å away), and lies 1.4 Å off the site. At a charge of +2, with one unpaired electron and 58% of the atoms' spin on one S, it has 1 O at 1.61 Å, where F had 3 Mg at 2.02 Å (of which 3 Mg are now 2.48 to 3.61 Å away), and lies 1.7 Å off the site, and one Se atom has moved 0.9 Å away from the defect's site. At a charge of +3, it has 1 O at 1.55 Å, where F had 3 Mg at 2.02 Å (of which 3 Mg are now 2.62 to 3.73 Å away), and lies 1.8 Å off the site, and one Se atom has moved 0.9 Å away from the defect's site.", "At a charge of +3, DD-RSH-CAM leaves a force of 2.6 eV/Å, net of any in the perfect cell, on an atom, so that state might gain up to some tenths of an eV by relaxing. With self-interaction taken out, the study in r²SCAN traps a hole 3.74 eV from the valence-band top, at a charge of 0. Methods can differ by half an eV or more on such a carrier, even on one structure.", "No charge more positive than +3 was calculated, though it may reach one, so a level may be missing. Only the nearest neighbours are listed, so longer bonds may be left out.", "In the study in r²SCAN, the last hole at a charge of +3 is bound hardly more deeply, if at all, than one that traps itself in the perfect crystal, which gains 0.90 eV with its self-interaction avoided. So it may belong or pass to the host, and that charge may not be stable. In our tests on nine oxides of Zn, Cd or main-group metals, DD-RSH-CAM's gap was always wider than the measured one, by 0.7 eV on average. So this gap may be too wide, and levels may lie nearer one edge or both than is given."]}, "run_times": {"this_property": ["Our DFT code, r²SCAN DFPT permittivity and Born charges with their ground state (32 atoms, 36 k-points, further k-points of its own for the field's response): 17 s on 16 vCPUs (Intel Xeon).", "Our DFT code, RPA@r²SCAN dielectric matrix at one q-point with its ground state (32 atoms, 2 k-points, 1,567 empty bands, 150 eV screening cutoff): 59 s on 16 vCPUs (Intel Xeon).", "Our DFT code, DD-RSH-CAM single point (32 atoms, 18 k-points): 1.8 min on 16 vCPUs (Intel Xeon).", "Our DFT code, DD-RSH-CAM's screened stand-in single point with band energies (32 atoms, 18 k-points, bands at 4 k-points): 4.0 min on 16 vCPUs (Intel Xeon).", "Our DFT code, r²SCAN single point (32 atoms, 36 k-points): 8 s on 4 vCPUs (AMD EPYC).", "Our DFT code, HSE06 single point with band energies (32 atoms, 18 k-points, bands at 4 k-points): 2.4 min on 16 vCPUs (Intel Xeon).", "Our DFT code, r²SCAN single point with band energies (32 atoms, 64 k-points, bands at 4 k-points): 14 s on 16 vCPUs (Intel Xeon).", "Our DFT code, r²SCAN DFPT Γ-point phonons, permittivity and Born charges with their ground state (32 atoms, 36 k-points, further k-points of its own for the field's response): 78 s on 16 vCPUs (AMD EPYC).", "pydefect, finite-size charge corrections, 28 runs: 2 to 6 s each on 4 vCPUs (AMD EPYC), summing to 93 s.", "Its runs, timed or not, include those on the perfect crystal, and the semilocal search for the defect's structures."]}}